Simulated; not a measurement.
{"formula": "Na2Au2PuSe4", "space_group": "C2/m", "property": "band gap", "method": {"name": "HSE06, without phonons or spin–orbit coupling", "program": "dft", "known_error": "In our tests HSE06 left no gap in two magnets that are measured to have one of about 1 eV or more."}, "notes": ["The calculation keeps the crystal's symmetry, so it could miss a gap that needs orbitals or charges to order, or atoms to pair.", "The remaining notes are on the crystal's structure and ground state.", "A partly filled 5f shell has several states in r²SCAN, and a calculation can end in one that is up to 0.1 eV per atom above the lowest, with another gap and another ranking of the magnetic orders.", "r²SCAN puts the filled 5f levels of plutonium too high and the empty ones too low, which can close a gap.", "r²SCAN can give a metal moments that are too large, or that the real one lacks, and can choose the wrong order."], "caution": "The crystal's structure or ground state is in some doubt; see the notes after the results.", "values": {"band_gap_eV": 0.0}, "structure": {"cell": {"a": 14.989, "b": 4.059, "c": 7.696, "beta": 113.13}, "sites": [["Na", "4i", 0.118, 0, 0.5615], ["Au", "4i", 0.2933, 0, 0.9379], ["Pu", "2a", 0, 0, 0], ["Se", "4i", 0.2064, 0, 0.2577], ["Se", "4i", 0.4786, 0, 0.2461]], "relaxed_in": "r²SCAN", "starting_structure": "a calculated one from the Alexandria database"}, "ground_state": {"method": "r²SCAN", "program": "dft", "energy_above_hull_meV_per_atom": 75, "band_gap_eV": 0.0, "band_gap_with_spin_orbit_eV": 0.0, "magnetic_order": "antiferromagnetic", "kind_of_order_is_decided_in_this_method": false}, "notes_on_the_results": {"notes": ["The remaining notes are on the crystal's structure and ground state.", "The ground state's moments on plutonium are the spins alone, without the orbital moments that spin–orbit coupling brings. The real moments on plutonium, and their order, may be quite different, or they may vanish.", "The magnetic order is undecided, since the lowest states are too close to rank with confidence."]}, "run_times": {"this_property": ["HSE06 single point with band energies, 2 runs (18 atoms, 40 k-points, bands at 6 k-points, spin-polarised): 10 to 13 min each on 32 vCPUs (AMD EPYC).", "PBEsol+U single point, 3 runs (18 atoms, 6 k-points, spin-polarised): 8 to 15 s each on 4 vCPUs (AMD EPYC), summing to 33 s.", "PBEsol+U search for the lowest filling of the orbitals (18 atoms, 6 k-points, spin-polarised, light settings): 53 s on 4 vCPUs (AMD EPYC).", "HSE06 single point with band energies, with its SCF unconverged, 4 runs (18 atoms, 40 k-points, bands at 6 k-points, spin-polarised): 3.5 to 5.2 min each on 32 vCPUs (AMD EPYC), summing to 16 min.", "Together these used 21 vCPU-hours."]}}